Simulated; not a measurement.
{"formula": "K3NpO4(OH)2·2H2O", "space_group": "P2_1/c", "property": "lattice thermal conductivity", "of": {"temperature_K": 300}, "method": {"name": "the phonons' Boltzmann equation with three-phonon, four-phonon and isotope scattering, and wave-like tunnelling between branches, on forces from r²SCAN", "program": "The DFT code, and phono3py 4.13, with our own scripts for the force constants, the four-phonon rates and the isotopes' scattering", "known_error": "In our test of r²SCAN near 300 K on 7 crystals with such strongly damped phonons, it was typically a factor of 1.4 from the measured value, and mostly too low. None of those was a metal or a magnet, or held hydrogen. Our first tests had four-phonon rates from the quartic constants alone. With this record's method, on r²SCAN's or r²SCAN+rVV10's forces from the DFT code, 68 crystals' conductivities near 300 K lay a median of 12% above their measured values, and missed them by a factor of 1.3 on average. Most of those have no molecular ion."}, "notes": ["The crystal is taken as perfectly ordered, and any mixing of its elements on one kind of site, as in a solid solution, would usually lower the conductivity, and greatly if their masses differ widely.", "The conductivity is a mean over directions, for the perfect lattice as it is at 0 K, whether or not that survives to this temperature.", "The force constants were fitted to the forces in 70 randomly displaced supercells, with Born charges found by perturbation theory with r²SCAN.", "The strongest bonds set the cubic forces' share, which says little of a loosely held atom.", "The carriers' medians are weighted by the heat that each mode carries, and that of the free path needn't be the product of the other two. These medians follow whichever modes still carry the heat, so more scattering can raise them.", "Branches are counted from the lowest at each wavevector.", "The phonons' mesh has 125 wavevectors, and a listed mode's share of the heat is that of all its equivalent wavevectors together. The modes nearest Γ also stand for the longer waves that the mesh misses, so their shares, and those of the lowest frequencies, depend on the mesh.", "Tunnelling between branches is in the conductivity, and is left out of the shares of the heat and of the medians.", "Hydrogen's zero-point motion is large, and its effect on the force constants is left out. In our test, r²SCAN gave LiH 1.5 times its measured conductivity, and NaH 3 times a pressed pellet's.", "An element's sites are numbered in the order in which the structure lists them.", "Np is taken as one isotope, and the defects that radioactive decay leaves in a real crystal, which lower its conductivity, are left out.", "Wavevectors q are in the reciprocal axes of the conventional cell.", "The vibrations are calculated without spin–orbit coupling, which can shift them with such heavy atoms.", "We haven't tested the vibrations of any compound of Np, Pu, Am or Cm against measurement.", "The remaining notes are on the crystal's structure and ground state.", "Where empty 5f levels set the gap, that in r²SCAN can be far narrower than a hybrid functional's, and we haven't tested it against measurement.", "With spin–orbit coupling a gap in r²SCAN is usually too narrow, so it needn't be nearer the real one than the gap without."], "caution": "Some of these results are doubtful; see the notes after them.", "values": {"conductivity_W_per_m_K": 0.99, "conductivity_by_axis_W_per_m_K": {"a": 0.93, "b": 0.91, "c": 1.1}, "principal_conductivities_W_per_m_K": [0.91, 0.93, 1.1], "isotopically_pure_conductivity_W_per_m_K": 0.99, "conductivity_in_100_nm_grains_W_per_m_K": 0.91, "conductivity_by_axis_within_one_100_nm_grain_W_per_m_K": {"a": 0.86, "b": 0.83, "c": 1.0}, "frequency_below_which_heat_is_carried_in_100_nm_grains_cm-1": {"50%": 40, "90%": 165}, "percent_of_heat_by_the_lowest_three_branches_in_100_nm_grains": 66, "lattice_thermal_diffusivity_mm2_per_s": 0.46, "isochoric_heat_capacity_MJ_per_m3_K": 2.15, "heat_carriers": {"median_free_path_nm": 8.9, "median_speed_km_per_s": 1.8, "median_lifetime_ps": 4.5, "percent_of_heat_capacity_that_carries_half_the_heat": 0.84}, "frequency_below_which_heat_is_carried_cm-1": {"50%": 39, "90%": 146}, "percent_of_heat_by_frequency_cm-1": {"0 to 25": 19, "25 to 50": 51, "50 to 75": 12, "75 to 100": 4, "100 to 125": 2, "125 to 150": 2, "150 to 175": 1, "175 to 200": 2, "200 to 225": 1, "225 to 250": 1, "over 250": 5}, "percent_of_heat_by_branch": {"1": 22, "2": 25, "3": 23, "4": 4, "5": 6, "6": 2, "7 to 108": 19}, "modes_that_carry_the_most_heat": [{"branch": 3, "at": "q = (0, 1/5, 0)", "equivalent_wavevectors": 2, "frequency_cm-1": 31, "speed_km_per_s": 3.6, "lifetime_ps": 8.6, "percent_of_heat": 4.1}, {"branch": 3, "at": "q = (1/5, 0, −1/5)", "equivalent_wavevectors": 2, "frequency_cm-1": 38, "speed_km_per_s": 3.4, "lifetime_ps": 7.5, "percent_of_heat": 3.8}, {"branch": 3, "at": "q = (1/5, 0, 0)", "equivalent_wavevectors": 2, "frequency_cm-1": 36, "speed_km_per_s": 3.4, "lifetime_ps": 7.8, "percent_of_heat": 3.8}, {"branch": 2, "at": "q = (0, 0, 1/5)", "equivalent_wavevectors": 2, "frequency_cm-1": 22, "speed_km_per_s": 2.1, "lifetime_ps": 15, "percent_of_heat": 2.9}, {"branch": 3, "at": "q = (0, 0, 1/5)", "equivalent_wavevectors": 2, "frequency_cm-1": 40, "speed_km_per_s": 3.5, "lifetime_ps": 5.0, "percent_of_heat": 2.6}, {"branch": 2, "at": "q = (1/5, 1/5, −1/5)", "equivalent_wavevectors": 4, "frequency_cm-1": 30, "speed_km_per_s": 2.2, "lifetime_ps": 6.9, "percent_of_heat": 2.4}, {"branch": 1, "at": "q = (0, 1/5, 0)", "equivalent_wavevectors": 2, "frequency_cm-1": 14, "speed_km_per_s": 1.7, "lifetime_ps": 22, "percent_of_heat": 2.4}, {"branch": 1, "at": "q = (1/5, 0, −1/5)", "equivalent_wavevectors": 2, "frequency_cm-1": 19, "speed_km_per_s": 1.9, "lifetime_ps": 15, "percent_of_heat": 2.4}], "heat_capacity_weighted_anharmonic_linewidth_percent_of_frequency": 4.9, "cubic_forces_at_classical_thermal_displacements_percent_of_harmonic": 19, "four_phonon_percent_of_heat_carrying_phonons_scattering": 8, "tunnelling_percent_of_conductivity": 32}, "structure": {"cell": {"a": 7.8, "b": 8.35, "c": 7.712, "beta": 119.4}, "sites": [["K", "2a", 0, 0, 0], ["K", "4e", 0.4133, 0.1943, 0.4595], ["Np", "2c", 0, 0, 0.5], ["O", "4e", 0.1347, 0.1954, 0.5793], ["O", "4e", 0.1714, 0.5657, 0.903], ["O", "4e", 0.224, 0.6048, 0.3206], ["O", "4e", 0.4467, 0.5025, 0.6879], ["H", "4e", 0.1916, 0.7155, 0.3328], ["H", "4e", 0.3634, 0.5406, 0.5479], ["H", "4e", 0.4306, 0.5378, 0.3032]], "relaxed_in": "r²SCAN", "starting_structure": "a calculated one from the Materials Project"}, "ground_state": {"method": "r²SCAN", "program": "dft", "energy_above_hull_meV_per_atom": 0, "magnetic_order": "none"}, "notes_on_the_results": {"notes": ["The isotopes' scattering is by Tamura's formula, with each atom's density of modes from our own sum over 9,259 wavevectors, in place of phono3py's widths.", "The four-phonon rates are our own sum of the golden rule. Beside the quartic constants, their amplitude has the cubic ones in second order, which cancel much of the quartic term where stiff bonds swing.", "Resonances, which the three-phonon rates already count, are subtracted from the four-phonon ones, and a rate that then falls below zero is set to zero.", "The direction of the lowest principal value lies along b.", "The conductivity would be 7% higher without four-phonon scattering, and unchanged in the relaxation-time approximation.", "Our own correction for the longest sound waves, which phono3py's mesh samples poorly, gives 13% of the conductivity.", "The grains' walls are taken to scatter every phonon. The conductivity in grains includes 0.32 W/(m K) of tunnelling, which was calculated again with the walls' scattering added to the modes' widths. The values by axis within one grain include tunnelling.", "Tunnelling isn't calculated again for the mean values without four-phonon scattering and with one isotope of each element, but is held at 0.32 W/(m K).", "By the fitted force constants, the lowest optical mode at Γ is 48 cm⁻¹, with 55% of its kinetic energy on Np, 29% on O (10% on O4) and 15% on K; and the lowest mode of the waves that double the cell, at q = (0, 1/2, 0), is 33 cm⁻¹, moving the atoms mostly along c, with 51% of its kinetic energy on Np, 26% on O and 22% on K (15% on K2). Under 40 cm⁻¹ the fit can be off by tens of cm⁻¹, and can hide a weak instability. A mode can be low because its atoms are heavy, so these shares needn't show which atom is held most loosely.", "At 300 K its phonons are strongly damped. Heat then also shifts their frequencies, which is left out, and can change the value by a third or more.", "A separate calculation of its harmonic spectrum, by frozen waves, found no imaginary mode at its own wavevectors."]}, "run_times": {"this_property": ["Drawing of randomly displaced supercells: 5 s on 4 vCPUs (AMD EPYC).", "r²SCAN single point, 74 runs: from 41 s (108 atoms, 6 k-points) to 5.3 min (180 atoms, 9 k-points) on 16 vCPUs (AMD EPYC), summing to 2.5 h.", "r²SCAN DFPT permittivity and Born charges with their ground state (36 atoms, 32 k-points, 32-point k-mesh for the field's response in a reduced basis): 4.2 min on 16 vCPUs (AMD EPYC).", "phono3py and our own script, phonon Boltzmann transport with three-phonon scattering and randomly sampled four-phonon processes, after a fit of force constants to given forces (36 atoms, 125 three-phonon q-points): 29 min on 16 vCPUs (AMD EPYC).", "Together these used 49 vCPU-hours."]}}